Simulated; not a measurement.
{"formula": "MgZnSe2", "space_group": "P-4m2", "property": "a dopant's or impurity's charge states, levels and formation energy", "of": {"defect": "Cu on Mg's site"}, "series": ["Guests on Mg's site in MgZnSe2 (P-4m2)", "Cu on Mg's site in different crystals"], "results": {"r²SCAN+rVV10": {"method": {"name": "r²SCAN+rVV10 supercell at one k-point, searched from several starting structures in PBEsol, corrected for its size, and set against HSE06's band edges, with the energies of the states that are stable or nearly so from a larger supercell of 96 atoms", "program": "VASP 6.6.1 for the supercells and the alignment of the band edges, and our DFT code for the host's permittivities, gap in HSE06 and competing phases, with our own scripts for the search, the relaxations and the size correction", "known_error": "As it's run here, against 45 measured levels of 3d metals on a site (19 in Si or Ge), this method was 0.21 eV off on average, or 17% of the gap (101% at worst), and mostly too high, where guessing mid-gap is 24% off. Any that it didn't find in the gap (8) count as at its edge. That missed our pass mark, since it often mistook the change from one guest to another. As it's run here, 30 levels of 3d metals were 0.19 eV from measured ones on average, or 22% of their mean depth, and mostly too high. Any that it didn't find in the gap (1) count as at its edge. The tests of the method as it's run here weren't blind: the calculation, and our rules for which values count, were refined after results on those cases had been seen, though nothing was fitted to them. With earlier builds and no larger supercell, a blind test passed our mark on 28 levels of Ti to Cu, nearly all in tetrahedral semiconductors, whose depths were 0.18 eV from measured ones on average (21% of the mean depth), though both in gaps of over 3.5 eV were 0.8 eV too high. Formation energies were checked only for 8 interstitial 3d metals in Si, and were 0.43 eV (16%) from measured ones on average, and mostly too low.", "formation_energies": "They are VASP's, all raised by 0.01 eV, which is our DFT code's difference from it on single points at a charge of −1, each with its own elements. That is because VASP's PAW files here are lighter."}, "values": {"host_band_gap_in_HSE06_eV": 2.94, "stable_charges": [1, 0, -1], "transition_levels": [{"charges": "+1/0", "above_valence_band_eV": 0.37, "below_conduction_band_eV": 2.58}, {"charges": "0/-1", "above_valence_band_eV": 1.21, "below_conduction_band_eV": 1.73}], "formation_energy_with_fermi_level_at_valence_band_top_eV": {"+1": 0.28, "0": 0.64, "-1": 1.85}, "formation_energy_with_fermi_level_in_mid_gap_eV": 0.38, "growth_for_these_energies": {"favours_the_defect": "most", "chemical_potentials_from_elements_at_0_K_eV": {"Cu": -0.31, "Mg": -2.88}, "in_equilibrium_with": ["the phases into which the crystal would decompose, in its place", "solid CuSe from our own calculations", "solid MgSe from the Materials Project"]}, "unpaired_electrons": {"+1": 2, "0": 1, "-1": 0}, "capture_of_a_carrier": {"charge_before": 0, "captures": "electron", "zero_phonon_line_eV": 1.73, "relaxation_energy_eV": 0.24, "mean_phonon_energy_meV": 27, "huang_rhys_factor": 8.6, "classical_barrier_to_nonradiative_capture_eV": 2.35, "emission_peak_if_radiative_eV": 1.49, "emission_width_at_300_K_eV": 0.27}}, "bader_charges": {"method": "Bader's partition of r²SCAN+rVV10's density in our DFT code, on VASP's structures and spins, in units of e. They are usually much smaller than formal charges.", "by_the_cell's_charge": {"+1": {"guest": 0.6, "atom_that_it_replaces": 1.65, "nearest_neighbours": [{"element": "Se", "count": 4, "mean_charge": -0.9, "in_the_perfect_crystal": -1.25}]}, "0": {"guest": 0.58, "atom_that_it_replaces": 1.65, "nearest_neighbours": [{"element": "Se", "count": 4, "mean_charge": -0.99, "in_the_perfect_crystal": -1.25}]}, "−1": {"guest": 0.4, "atom_that_it_replaces": 1.65, "nearest_neighbours": [{"element": "Se", "count": 4, "mean_charge": -1.05, "in_the_perfect_crystal": -1.25}]}}}, "second_code": {"method": "Our DFT code repeated the stable states in r²SCAN+rVV10 as single points on VASP's structures and spins, with its own PAW files and its own energies of the elements. It then searched each for a lower electronic state, with the spin free and the atoms held. The structures, the band edges, any change in a larger supercell and any hydrogen-like estimate are taken from the first calculation, so those aren't checked.", "levels_above_valence_band": {"(+1/0)": {"VASP_eV": 0.37, "dft_eV": 0.37, "difference_as_percent_of_the_gap": 0.2}, "(0/−1)": {"VASP_eV": 1.21, "dft_eV": 1.24, "difference_as_percent_of_the_gap": 1.0}}, "formation_energy_from_the_elements_in_mid_gap": {"VASP_eV": 2.94, "dft_eV": 2.95, "difference_as_percent": 0.3}, "search_by_charge": {"+1": "It found no state more than 0.05 eV lower.", "0": "It found no state more than 0.05 eV lower.", "−1": "It found no state more than 0.05 eV lower."}}, "g0w0": {"method": "Our DFT code ran G₀W₀ from r²SCAN, without spin–orbit coupling, on the host's own cell, with a k-mesh of 4×4×3, and on the defect's closed shells, with the supercell's 48 sites and one k-point. A closed shell's quasiparticle gives the level with the atoms held, and our own code corrects that for the cell's size, taking its charge as a point. VASP's energy of the relaxation that follows is added where an electron leaves, and subtracted where one arrives. A level that takes several electrons at once is the mean of its steps. These levels weren't converged in the cell's size or checked against measurements, and a d or f level can depend strongly on the functional from which G₀W₀ starts.", "host's_gap_eV": 3.52, "levels": {"(0/−1)": {"r²SCAN+rVV10's_level_as_percent_of_HSE06's_gap": 41, "G₀W₀'s_level_above_its_valence_band_eV": 1.6, "as_percent_of_its_gap": 45, "steps": [{"from_charge": -1, "to_charge": 0, "G₀W₀'s_level_with_the_atoms_held_eV": 1.41, "r²SCAN+rVV10's_relaxation_energy_eV": 0.21, "change_in_a_larger_supercell_eV": -0.02}]}}}}, "HSE06": {"method": {"name": "HSE06 supercell at one k-point, with the atoms relaxed from where r²SCAN+rVV10 left them after a search in PBEsol, and also from where the other hybrid did, and corrected for its size, with r²SCAN+rVV10's changes of energy in a larger supercell of 96 atoms", "program": "Our DFT code, after the semilocal runs in VASP 6.6.1, with our own scripts for the search, the relaxations and the size correction", "known_error": "As it's run here, against 45 measured levels of 3d metals on a site (19 in Si or Ge), this method was 0.18 eV off on average, or 16% of the gap (101% at worst), where guessing mid-gap is 24% off. Any that it didn't find in the gap (7) count as at its edge. That missed our pass mark, since it often mistook the change from one guest to another. As it's run here, 30 levels of 3d metals were 0.18 eV from measured ones on average, or 21% of their mean depth. Any that it didn't find in the gap (5) count as at its edge. The tests of the method as it's run here weren't blind: the calculation, and our rules for which values count, were refined after results on those cases had been seen, though nothing was fitted to them."}, "values": {"host_band_gap_eV": 2.94, "stable_charges": [1, 0, -1], "transition_levels": [{"charges": "+1/0", "above_valence_band_eV": 0.05, "below_conduction_band_eV": 2.9}, {"charges": "0/-1", "above_valence_band_eV": 1.1, "below_conduction_band_eV": 1.84}], "capture_of_a_carrier": {"charge_before": 0, "captures": "electron", "zero_phonon_line_eV": 1.84, "relaxation_energy_eV": 0.25, "mean_phonon_energy_meV": 28, "huang_rhys_factor": 8.9, "classical_barrier_to_nonradiative_capture_eV": 2.53, "emission_peak_if_radiative_eV": 1.59, "emission_width_at_300_K_eV": 0.28}}}, "DD-RSH-CAM": {"method": {"name": "DD-RSH-CAM supercell at one k-point, with the atoms relaxed from where r²SCAN+rVV10 left them after a search in PBEsol, and corrected for its size, with r²SCAN+rVV10's changes of energy in a larger supercell of 96 atoms", "program": "Our DFT code, after the semilocal runs in VASP 6.6.1, with our own scripts for the search, the relaxations and the size correction", "known_error": "As it's run here, against 42 measured levels of 3d metals on a site (19 in Si or Ge), this method was 0.23 eV off on average, or 19% of the gap (89% at worst), where guessing mid-gap is 24% off. Any that it didn't find in the gap (7) count as at its edge. That missed our pass mark, since it often mistook the change from one guest to another. It gave no value for 3 more. As it's run here, 27 levels of 3d metals were 0.44 eV from measured ones on average, or 51% of their mean depth. We count that as a miss. Any that it didn't find in the gap (7) count as at its edge. It gave no value for 3 more, which may be the harder ones. The tests of the method as it's run here weren't blind: the calculation, and our rules for which values count, were refined after results on those cases had been seen, though nothing was fitted to them."}, "values": {"host_band_gap_eV": 3.75, "stable_charges": [2, 0, -1], "transition_levels": [{"charges": "+2/0", "above_valence_band_eV": 0.2, "below_conduction_band_eV": 3.56}, {"charges": "0/-1", "above_valence_band_eV": 2.28, "below_conduction_band_eV": 1.48}], "capture_of_a_carrier": {"charge_before": -1, "captures": "hole", "zero_phonon_line_eV": 2.28, "relaxation_energy_eV": 0.25, "mean_phonon_energy_meV": 30, "huang_rhys_factor": 8.5, "classical_barrier_to_nonradiative_capture_eV": 4.07, "emission_peak_if_radiative_eV": 2.02, "emission_width_at_300_K_eV": 0.28}}}}, "agreement": "The functionals r²SCAN+rVV10, HSE06 and DD-RSH-CAM agree that this defect can turn positive (a donor level) or negative (an acceptor level), but not on its charges: in r²SCAN+rVV10 and HSE06 it is stable at a charge of +1, 0 and −1; in DD-RSH-CAM at +2, 0 and −1. A level counts here however deep it is, and needn't dope the crystal. Of the levels that can be compared, (0/−1) differs most: r²SCAN+rVV10, HSE06 and DD-RSH-CAM put it 41%, 37% and 61% of the way up their gaps, and differ by 24% of the gap. These results aren't independent: the hybrids start from r²SCAN+rVV10's structures and spins, or from each other's, and try no other charge, and r²SCAN+rVV10 takes HSE06's band edges. At a charge of +2 their spins differ, with a net moment of 3 μB in r²SCAN+rVV10, 1 μB in HSE06 and 1 μB in DD-RSH-CAM.", "formation_energy_from_the_elements_in_mid_gap": {"about": "The guest comes from its element at 0 K, and any atom that it replaces returns to its own, so no compound limits their chemical potentials. The Fermi level is in the middle of HSE06's gap, and each method has its own lowest charge there. The elements have r²SCAN's structures and magnetic orders in each method, but for weak moments and moves worth under 0.05 eV, and any change that r²SCAN found in a larger supercell is added in each. Unless it's noted otherwise, the r²SCAN and rev-vdW-DF2 values are VASP's, shifted by our DFT code's difference from it on single points in r²SCAN. The HSE06 value comes from the same code and supercells as its levels, with no dispersion forces. The rev-vdW-DF2 value comes from single points in VASP on r²SCAN's structures and spins, at each charge within 0.5 eV of the lowest in r²SCAN. HSE06's and rev-vdW-DF2's formation energies haven't been checked against measurements.", "r²SCAN+rVV10": {"program": "VASP, shifted towards our DFT code", "charge": -1, "energy_eV": 2.95}, "HSE06": {"program": "our DFT code", "charge": -1, "energy_eV": 2.54, "by_charge_with_fermi_level_at_valence_band_top_eV": {"+1": 2.87, "0": 2.92, "−1": 4.01}}, "rev-vdW-DF2": {"program": "VASP, shifted towards our DFT code", "charge": -1, "energy_eV": 2.66}, "agreement": {"on_the_sign": "they agree", "spread_eV": 0.41, "spread_as_percent_of_the_mean_size": 15}}, "explaining_quantities": {"about": "These are for the first supercell, and the charges that came out stable, except those whose energy is only an estimate. Each functional relaxes from the last one's structure, and stops once it's predicted to gain under 8 meV more (16 in r²SCAN, after its first step), so distances may be a few hundredths of an Å off its own minimum, or still the last one's. One k-point can split bonds that should be equal, by as much as 6% for a soft centre in a narrow gap, and so a splitting of that size doesn't show a real distortion. A guest's move off its site may be false too. Orbitals are Kohn–Sham ones at the supercell's one k-point, which misses the band edges, and count from that functional's own valence-band top with no correction for the cell's charge, so they aren't transition levels. The nearest atoms needn't all be bonded.", "host_band_edges_on_r²SCAN+rVV10's_structure_with_the_mean_potentials_aligned": {"r²SCAN+rVV10": {"valence_band_top_eV": 0.0, "conduction_band_bottom_eV": 2.42}, "HSE06": {"valence_band_top_eV": -0.35, "conduction_band_bottom_eV": 2.6}}, "host_static_permittivity_in_r²SCAN_principal_values": [7.8, 8.1, 8.1], "r²SCAN+rVV10": {"moments_and_shares": "within VASP's atomic spheres", "nearest_atoms_of_the_replaced_atom_Å": {"Se": [2.55, 2.55, 2.55, 2.55]}, "by_charge": {"+1": {"nearest_atoms_Å": {"Se": [2.41, 2.41, 2.41, 2.42]}, "guest_off_its_site_Å": 0.01, "largest_move_of_a_host_atom_Å": 0.15, "the_cell's_moment_μB": 2, "moment_on_the_guest_μB": 0.46, "highest_filled_orbital": {"eV": -0.18, "percent_on_the_guest": 23}, "lowest_empty_orbital": {"eV": 0.14, "percent_on_the_guest": 33}}, "0": {"nearest_atoms_Å": {"Se": [2.42, 2.42, 2.44, 2.44]}, "guest_off_its_site_Å": 0.02, "largest_move_of_a_host_atom_Å": 0.16, "the_cell's_moment_μB": 1, "moment_on_the_guest_μB": 0.38, "highest_filled_orbital": {"eV": 0.22, "percent_on_the_guest": 39}, "lowest_empty_orbital": {"eV": 0.47, "percent_on_the_guest": 49}}, "-1": {"nearest_atoms_Å": {"Se": [2.43, 2.43, 2.43, 2.43]}, "guest_off_its_site_Å": 0.01, "largest_move_of_a_host_atom_Å": 0.12, "the_cell's_moment_μB": 0, "highest_filled_orbital": {"eV": 1.05, "percent_on_the_guest": 72}, "lowest_empty_orbital": {"eV": 3.47, "percent_on_the_guest": 1}}}}, "HSE06": {"moments_and_shares": "Hirshfeld's and Voronoi's, in our DFT code", "nearest_atoms_of_the_replaced_atom_Å": {"Se": [2.54, 2.54, 2.54, 2.54]}, "by_charge": {"+1": {"nearest_atoms_Å": {"Se": [2.41, 2.41, 2.41, 2.42]}, "guest_off_its_site_Å": 0.01, "largest_move_of_a_host_atom_Å": 0.17, "the_cell's_moment_μB": 2, "moment_on_the_guest_μB": 0.5, "highest_filled_orbital": {"eV": -0.25, "percent_on_the_guest": 0}, "lowest_empty_orbital": {"eV": 0.56, "percent_on_the_guest": 24}}, "0": {"nearest_atoms_Å": {"Se": [2.41, 2.41, 2.45, 2.46]}, "guest_off_its_site_Å": 0.01, "largest_move_of_a_host_atom_Å": 0.15, "the_cell's_moment_μB": 1, "moment_on_the_guest_μB": 0.49, "highest_filled_orbital": {"eV": -0.04, "percent_on_the_guest": 10}, "lowest_empty_orbital": {"eV": 1.16, "percent_on_the_guest": 47}}, "-1": {"nearest_atoms_Å": {"Se": [2.44, 2.45, 2.45, 2.45]}, "guest_off_its_site_Å": 0.01, "largest_move_of_a_host_atom_Å": 0.1, "the_cell's_moment_μB": 0, "highest_filled_orbital": {"eV": 0.66, "percent_on_the_guest": 41}, "lowest_empty_orbital": {"eV": 4.05, "percent_on_the_guest": 1}}}}, "DD-RSH-CAM": {"moments_and_shares": "Hirshfeld's and Voronoi's, in our DFT code", "nearest_atoms_of_the_replaced_atom_Å": {"Se": [2.54, 2.54, 2.54, 2.54]}, "by_charge": {"+2": {"nearest_atoms_Å": {"Se": [2.35, 2.35, 2.54, 2.56]}, "guest_off_its_site_Å": 0.55, "largest_move_of_a_host_atom_Å": 0.92, "the_cell's_moment_μB": 1, "moment_on_the_guest_μB": 0.89, "highest_filled_orbital": {"eV": -0.28, "percent_on_the_guest": 0}, "lowest_empty_orbital": {"eV": 3.21, "percent_on_the_guest": 1}}, "0": {"nearest_atoms_Å": {"Se": [2.45, 2.45, 2.49, 2.49]}, "guest_off_its_site_Å": 0.02, "largest_move_of_a_host_atom_Å": 0.09, "the_cell's_moment_μB": 1, "moment_on_the_guest_μB": 0.91, "highest_filled_orbital": {"eV": -0.22, "percent_on_the_guest": 2}, "lowest_empty_orbital": {"eV": 4.27, "percent_on_the_guest": 73}}, "-1": {"nearest_atoms_Å": {"Se": [2.47, 2.47, 2.47, 2.47]}, "guest_off_its_site_Å": 0.01, "largest_move_of_a_host_atom_Å": 0.07, "the_cell's_moment_μB": 0, "highest_filled_orbital": {"eV": 0.38, "percent_on_the_guest": 20}, "lowest_empty_orbital": {"eV": 4.87, "percent_on_the_guest": 1}}}}}, "structure": {"host": {"relaxed_in": "r²SCAN+rVV10", "relaxed_by": "our DFT code", "cell": {"a": 4.081, "c": 5.816}, "sites": [["Mg", "1a", 0, 0, 0], ["Zn", "1c", 0.5, 0.5, 0.5], ["Se", "2g", 0, 0.5, 0.2628]], "starting_structure": "an ordered model of a disordered alloy, made by putting other elements into a structure from the Materials Project or the Crystallography Open Database and relaxing it with the learned potential PET-OMat"}, "defect_in_r²SCAN+rVV10": {"supercell_vectors_Å": [[-4.081, -8.161, -5.816], [4.081, -8.161, 5.816], [-8.161, 4.081, 5.816]], "the_16_nearest_atoms_from_the_guest_by_charge_Å": {"+1": [["Se", 1.89, -0.01, -1.49], ["Se", -1.89, -0.01, -1.5], ["Se", 0.0, 1.89, 1.5], ["Se", 0.0, -1.91, 1.48], ["Mg", -4.0, 0.01, 0.03], ["Mg", 4.02, -0.02, 0.02], ["Mg", 0.01, 4.03, -0.01], ["Mg", -0.01, -4.04, -0.03], ["Zn", 2.02, 2.05, -2.89], ["Zn", -2.05, -2.02, 2.9], ["Zn", 2.05, 2.0, 2.91], ["Zn", -2.0, 2.05, -2.91], ["Zn", 2.05, -2.01, 2.91], ["Zn", -2.04, 2.01, 2.92], ["Zn", 2.01, -2.05, -2.92], ["Zn", -2.01, -2.06, -2.92]], "0": [["Se", -0.01, 1.89, 1.51], ["Se", 0.03, -1.89, 1.51], ["Se", -1.96, 0.02, -1.46], ["Se", 1.97, -0.03, -1.44], ["Mg", 0.0, -4.01, -0.01], ["Mg", 0.01, 4.02, 0.01], ["Mg", -4.03, 0.01, 0.02], ["Zn", 2.04, 2.0, -2.85], ["Zn", -2.01, -2.01, -2.87], ["Mg", 4.06, -0.01, 0.0], ["Zn", -2.02, 2.02, -2.88], ["Zn", -2.02, -2.0, 2.9], ["Zn", 2.04, -2.02, -2.89], ["Zn", 2.04, 2.0, 2.9], ["Zn", -2.03, 2.02, 2.92], ["Zn", 2.06, -2.01, 2.92]], "-1": [["Se", 1.95, 0.0, -1.45], ["Se", 0.0, 1.95, 1.46], ["Se", -1.95, 0.0, -1.46], ["Se", 0.0, -1.95, 1.46], ["Mg", -4.02, 0.0, 0.0], ["Mg", 0.0, 4.03, 0.02], ["Zn", -2.03, 1.99, -2.86], ["Mg", 4.03, -0.01, -0.02], ["Zn", 2.03, 1.98, -2.86], ["Zn", -2.03, -1.99, -2.86], ["Mg", -0.01, -4.03, 0.02], ["Zn", -1.99, 2.03, 2.86], ["Zn", -1.98, -2.03, 2.87], ["Zn", 2.04, -1.98, -2.86], ["Zn", 1.98, 2.03, 2.87], ["Zn", 1.99, -2.05, 2.87]]}}}, "notes": {"on all the methods": ["Charges from +3 to −3 were calculated, in a supercell of 48 atoms whose images lie 10.8 Å apart. There, at one mean-value k-point, away from Γ, VASP relaxed 38 defect structures with PBEsol, and then, with r²SCAN+rVV10, the best at each charge that the defect held. A relaxation stops, often at its first step in the second functional, once it is predicted to gain under 4 meV more in the first or 8 meV in the second (16 after its first step), and that gain is counted. One that runs out of steps may have up to 50 meV left. The size correction (after Kumagai and Oba) uses a static permittivity of 7.8 to 8.1 by axis. Of the structures in PBEsol, 12 began from random distortions, at charges of +1, 0 and −1. Where PBEsol left other forms near the best there, the lowest few were relaxed in r²SCAN+rVV10 too. Last, two in PBEsol began from the best structure of a nearby charge. That stage found no clearly lower state that is counted.", "Only the nearest neighbours are listed, so longer bonds may be left out.", "Every value leaves out spin–orbit coupling, which in r²SCAN+rVV10 narrows the host's gap by 0.12 eV (5%).", "The host was relaxed with its symmetry kept. On a coarser k-mesh that both codes took, VASP's gap with the supercell's PAW files differs from our DFT code's in HSE06 by −0.015 eV (−0.5%), and in DD-RSH-CAM by −0.023 eV (−0.6%).", "DD-RSH-CAM's share of exact exchange comes from the electronic permittivity in r²SCAN, and wasn't made self-consistent. Fitted to the screening in the random-phase approximation on r²SCAN's bands, its inverse range is 1.19 Å⁻¹.", "The search can still miss a lower structure. In 91 settled defects of a random sample, twelve further random starting structures at each charge that they held lowered the least energy at some Fermi level by over 0.1 eV in 11, in r²SCAN's first supercell. The median of those falls was 0.4 eV (17% of the gap), and the largest 1.9 eV. Counting unstable charges too, 27 of 424 states fell by over 0.1 eV. This record's values include no such further random structures.", "To scale any error here, 0.1 eV is 3.4% of this crystal's gap in HSE06. The tests and other runs of ours that the methods' notes cite mostly used earlier builds of the programs."], "on r²SCAN+rVV10": ["Aligned by the mean electrostatic potential, HSE06's valence-band top lies 0.35 eV below r²SCAN+rVV10's, and its conduction-band bottom 0.18 eV above r²SCAN+rVV10's, whose gap is 2.42 eV with the supercell's settings. Unless it is said below, a deep level stays put while those edges move, so its depth changes by that edge's shift.", "With r²SCAN+rVV10, VASP also relaxed the states that are stable or nearly so in a larger supercell, of 96 atoms whose images lie 14.2 Å apart, and corrected them likewise. That changed their energies by −0.02 eV at +1, 0.00 eV at 0 and −0.02 eV at −1. The results include those changes, while the structures and the relaxation that follows a capture are the first cell's. Any other charge takes the change of the nearest one that was repeated. Counting from the valence-band top, the first cell alone gave (+1/0) at 0.35 eV; (0/−1) at 1.23 eV.", "At a charge of −1, it has 4 Se at 2.43 Å, where Mg had 4 Se at 2.55 Å. At a charge of 0, with one unpaired electron and 48% of the atoms' spin on one Cu, it has 4 Se at 2.43 Å, where Mg had 4 Se at 2.55 Å. At a charge of +1, with two unpaired electrons and 31% of the atoms' spin on one Cu, it has 4 Se at 2.41 Å, where Mg had 4 Se at 2.55 Å.", "These energies put the crystal 29 meV per atom above its competing phases of other formulas, which is within the functional's error, so it is taken as level with them, which narrows the chemical potentials' range or fixes them.", "At a charge of 0 the defect can capture an electron from the conduction-band bottom, which frees 1.73 eV. The atoms then move, by 1.9 amu^½ Å in mass-weighted distance, and give 0.24 eV to phonons, so the emission peaks at 1.49 eV. Of that relaxation, 0.12 eV is the correction for the cell's size, mostly for the ions' polarisation beyond it. The motion and its forces are only those within the cell. By the forces that set off that motion, the phonons' mean energy is 27 meV, and so the Huang–Rhys factor is 8.6. That makes the band 0.19 eV wide at half its height in the cold, and 0.27 eV at 300 K. The two states' parabolas cross 2.4 eV up, which is the classical barrier to capture without light. Any error in HSE06's gap passes into these energies. Stiff modes rule the phonons' mean energy, so the Huang–Rhys factor is a lower bound. This isn't the light of a transition within Cu's own d or f shells, which wasn't calculated. In our tests of an earlier version of this method in GaN, emission peaks were 0.15 to 0.9 eV too low, or 4 to 26% of its gap.", "Where Cu has a partly filled d or f shell, its levels are less sure, since r²SCAN misplaces such a shell.", "These numbers aren't settled, and are only for information. With the Fermi level at the valence-band top, the formation energy came out at 0.90 eV at a charge of +2.", "With the Fermi level at the valence-band top, the formation energy is 1.51 eV at a charge of +3. By these runs that charge is never stable, and in a larger cell the defect may not keep it.", "With the Fermi level less than 1.09 eV below the conduction-band bottom its energy is below zero, so it would form until it had pushed the Fermi level back.", "HSE06 often makes so wide a gap too narrow, by a few tenths of an eV or, in the widest, by over 2 eV, so levels may lie further from one edge or both than is given, and one just inside the true gap may be missed. The edges' error also passes into the formation energies of charged states, and of those with a shallow or localised carrier.", "The chemical potentials rest on energies at 0 K in r²SCAN+rVV10, by our DFT code, of the elements, the host and any competing phases, each relaxed within its symmetry and searched for lower magnetic states in small cells. Those phases were picked from lists of known and predicted crystals by earlier calculations and learned potentials' estimates, so one may have been missed. Unmeasured cells that seem to be only the host with a little of the guest weren't counted.", "The formation energy depends only on the difference between the two chemical potentials, and other pairs may give the same."], "on HSE06": ["Our DFT code then relaxed the perfect cell and six of the defect's structures in HSE06, on the same lattice but without dispersion forces. The perfect cell's atoms moved by up to 0.01 Å, which gained 0.00 eV, and the defect's structures were given the same moves beforehand. The valence-band top and the gap of 2.94 eV are HSE06's by our DFT code for the crystal's own cell, whose atoms were relaxed likewise, but on a k-mesh and with its symmetry kept. That hardly changed the gap.", "At each structure's end our DFT code searched for a lower electronic state, with the net spin free. The atoms were held in that search, so it can miss a state that is lower only once they have moved. For the states that count it found none more than 0.03 eV lower.", "At a charge of +2 the defect was also relaxed from the structure and spin that it has in DD-RSH-CAM, which gave the state that counts, whose gain on relaxing is from there.", "With r²SCAN+rVV10, VASP also relaxed the states that are stable or nearly so in a larger supercell, of 96 atoms whose images lie 14.2 Å apart, and corrected them likewise. That changed their energies by −0.02 eV at +1, 0.00 eV at 0 and −0.02 eV at −1. HSE06 wasn't run in that cell, and its energies at those charges are given the same changes. Any other charge takes the change of the nearest one that was repeated.", "As the Fermi level rises through the gap, the defect's charge goes from +1 to 0, then −1. (+1/0) lies 0.05 eV above the valence-band top and 2.90 eV below the conduction-band bottom. (0/−1) lies 1.10 eV above the valence-band top and 1.84 eV below the conduction-band bottom.", "Counting from the valence-band top, the study from r²SCAN+rVV10's energies, in the same gap, has (+1/0) at 0.37 eV; (0/−1) at 1.21 eV.", "At a charge of −1, it has 4 Se at 2.45 Å, where Mg had 4 Se at 2.55 Å. At a charge of 0, with one unpaired electron and 49% of the atoms' spin on one Cu, it has 4 Se at 2.41 to 2.46 Å, where Mg had 4 Se at 2.55 Å. At a charge of +1, with two unpaired electrons and 76% of the atoms' spin on one Cu and four Se, it has 4 Se at 2.41 Å, where Mg had 4 Se at 2.55 Å.", "The defect's own relaxation in HSE06 gained 0.05 eV at +3, 0.05 eV at +2, 0.01 eV at +1, 0.01 eV at 0 and 0.01 eV at −1.", "At a charge of 0 the defect can capture an electron from the conduction-band bottom, which frees 1.84 eV. The atoms then move, by 2.0 amu^½ Å in mass-weighted distance, and give 0.25 eV to phonons, so the emission peaks at 1.59 eV. Of that relaxation, 0.12 eV is the correction for the cell's size, mostly for the ions' polarisation beyond it. The motion and its forces are only those within the cell. By the forces that set off that motion, the phonons' mean energy is 28 meV, and so the Huang–Rhys factor is 8.9. That makes the band 0.20 eV wide at half its height in the cold, and 0.28 eV at 300 K. The two states' parabolas cross 2.5 eV up, which is the classical barrier to capture without light. Any error in HSE06's gap passes into these energies. Stiff modes rule the phonons' mean energy, so the Huang–Rhys factor is a lower bound. This isn't the light of a transition within Cu's own d or f shells, which wasn't calculated. This hybrid's light, as it's calculated here, wasn't checked against measurement.", "Where Cu has a partly filled d or f shell, its levels are less sure, since its starting structures and spins come from semilocal functionals, and a hybrid too can misplace such a shell.", "The level (+1/0) lies so near the valence-band top that the charge +1 may not be stable. HSE06 often makes so wide a gap too narrow, by a few tenths of an eV or, in the widest, by over 2 eV, so levels may lie further from one edge or both than is given, and one just inside the true gap may be missed."], "on DD-RSH-CAM": ["Our DFT code then relaxed the perfect cell and six of the defect's structures in DD-RSH-CAM, on the same lattice but without dispersion forces. The perfect cell's atoms moved by up to 0.02 Å, which gained 0.04 eV, and the defect's structures were given the same moves beforehand. The valence-band top and the gap of 3.75 eV are DD-RSH-CAM's by our DFT code for the crystal's own cell, whose atoms were relaxed likewise, but on a k-mesh and with its symmetry kept. That widened the gap by 0.01 eV. DD-RSH-CAM's share of exact exchange falls from 100% at short range to 19% at long range, which is the inverse of the crystal's electronic permittivity, and is half way between at 0.4 Å.", "At each structure's end our DFT code searched for a lower electronic state, with the net spin free. The atoms were held in that search, so it can miss a state that is lower only once they have moved. For the states that count it found none more than 0.03 eV lower.", "With r²SCAN+rVV10, VASP also relaxed the states that are stable or nearly so in a larger supercell, of 96 atoms whose images lie 14.2 Å apart, and corrected them likewise. That changed their energies by −0.02 eV at +1, 0.00 eV at 0 and −0.02 eV at −1. DD-RSH-CAM wasn't run in that cell, and its energies at those charges are given the same changes. Any other charge takes the change of the nearest one that was repeated.", "As the Fermi level rises through the gap, the defect's charge goes from +2 to 0, then −1. (+2/0) lies 0.20 eV above the valence-band top and 3.56 eV below the conduction-band bottom. It takes more than one electron at once (negative U), and there the charge +1 lies 0.16 eV higher. (0/−1) lies 2.28 eV above the valence-band top and 1.48 eV below the conduction-band bottom.", "Counting from the valence-band top, the study from r²SCAN+rVV10's energies, in HSE06's gap of 2.9 eV, has (+1/0) at 0.37 eV; (0/−1) at 1.21 eV. That puts (+1/0) 2.58 eV and (0/−1) 1.73 eV below HSE06's conduction-band bottom.", "At a charge of −1, it has 4 Se at 2.47 Å, where Mg had 4 Se at 2.54 Å. At a charge of 0, with one unpaired electron and 91% of the atoms' spin on one Cu, it has 4 Se at 2.45 to 2.49 Å, where Mg had 4 Se at 2.54 Å. At a charge of +2, with one unpaired electron and 89% of the atoms' spin on one Cu, it has 4 Se at 2.35 to 2.56 Å, where Mg had 4 Se at 2.54 Å, and lies 0.6 Å off the site, and 2 Se atoms have moved 0.9 Å off their sites, and two Se have formed a bond of 2.41 Å.", "The defect's own relaxation in DD-RSH-CAM gained 0.17 eV at +3, 0.11 eV at +2, 0.12 eV at +1, 0.06 eV at 0 and 0.03 eV at −1.", "At a charge of −1 the defect can capture a hole from the valence-band top, which frees 2.28 eV. The atoms then move, by 1.6 amu^½ Å in mass-weighted distance, and give 0.25 eV to phonons, so the emission peaks at 2.02 eV. Of that relaxation, 0.14 eV is the correction for the cell's size, mostly for the ions' polarisation beyond it. The motion and its forces are only those within the cell. By the forces that set off that motion, the phonons' mean energy is 30 meV, and so the Huang–Rhys factor is 8.5. That makes the band 0.20 eV wide at half its height in the cold, and 0.28 eV at 300 K. The two states' parabolas cross 4.1 eV up, which is the classical barrier to capture without light. Any error in DD-RSH-CAM's gap passes into these energies. Stiff modes rule the phonons' mean energy, so the Huang–Rhys factor is a lower bound. This isn't the light of a transition within Cu's own d or f shells, which wasn't calculated. This hybrid's light, as it's calculated here, wasn't checked against measurement.", "Where Cu has a partly filled d or f shell, its levels are less sure, since its starting structures and spins come from semilocal functionals, and a hybrid too can misplace such a shell. That near the valence-band top, and at so high a charge, (+2/0) may not lie in the gap at all, given the error of the correction for the cell's size."]}, "run_times": ["HSE06 single point, with a search for lower states, in our DFT code, 2 runs (48 atoms): 113 to 156 s each on 8 vCPUs (AMD EPYC).", "HSE06 relaxation, with a search for lower states, in our DFT code, 7 runs (48 atoms): 118 to 2,861 s each on 8 vCPUs (AMD EPYC, Intel Xeon).", "HSE06 band edges of the host in our DFT code, 2 runs (4 atoms): 14 to 16 s each on 16 vCPUs (Intel Xeon).", "HSE06 relaxation of the host's own cell in our DFT code (4 atoms): 27 s on 8 vCPUs (Intel Xeon).", "DD-RSH-CAM single point, with a search for lower states, in our DFT code, 2 runs (48 atoms): 290 to 1,771 s each on 8 vCPUs (AMD EPYC).", "DD-RSH-CAM relaxation, with a search for lower states, in our DFT code, 7 runs (48 atoms): 184 to 3,231 s each on 8 vCPUs (AMD EPYC, Intel Xeon).", "DD-RSH-CAM band edges of the host in our DFT code, 2 runs (4 atoms): 7 to 30 s each on 16 vCPUs (AMD EPYC, Intel Xeon).", "DD-RSH-CAM relaxation of the host's own cell in our DFT code (4 atoms): 16 s on 8 vCPUs (Intel Xeon).", "HSE06 single point of a reference in our DFT code, 2 runs (1 to 2 atoms): 14 to 19 s each on 8 vCPUs (AMD EPYC).", "r²SCAN+rVV10 single point, with a search for lower states, in our DFT code, 4 runs (48 atoms): 41 to 110 s each on 8 vCPUs (AMD EPYC, Intel Xeon).", "r²SCAN+rVV10 single point of a reference in our DFT code, 2 runs (1 to 2 atoms): 3 to 5 s each on 8 vCPUs (AMD EPYC, Intel Xeon).", "G₀W₀ of the host in our DFT code (4 atoms): 22 s on 16 vCPUs (Intel Xeon).", "G₀W₀ of a doped supercell in our DFT code (48 atoms): 137 s on 16 vCPUs (AMD EPYC)."]}